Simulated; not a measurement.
{"material": "amorphous La₀.₅Ta₀.₅O₁.₂₂N₀.₅₂ on 4H-SiC", "family": "amorphous insulators on GaN and silicon carbide", "design": {"channel": "4H-SiC", "host": "Ta", "guest": "La", "share": 0.5, "nitrogen": 0.3}, "what": "band alignment of amorphous La₀.₅Ta₀.₅O₁.₂₂N₀.₅₂ on 4H-SiC(0001)", "method": "The line-up is the mean of 10 stacks in r²SCAN, and the insulator's edges are the median of 6 vibrating cells in dielectric-dependent PBE0. All were quenched with the learned potential PET-MAD. The channel's edges are HSE06's, with spin–orbit coupling. The code is our DFT code, but for the channel's lattice and spin–orbit shift and the permittivity, which are VASP's. The interfaces are abrupt, with no interlayer. A stack has a gap if r²SCAN gives it over 0.3 eV at its one k-point. The others are averaged in, and the barriers are unsound if they are the majority. The optical permittivity is from r²SCAN in VASP.", "check_against_measurements": {"summary": "Barriers for holes were compared with 18 photoemission values from three groups, mostly of simple oxides on GaN. A change of insulator within one group's values was 0.63 eV off, against 1.03 eV for predicting no change, but among the metal oxides alone it was hardly better than predicting no change. Barriers for electrons failed the same check (1.6 eV off, no better than no change), and oxynitrides, the interface's own dipole and the other properties are unchecked.", "properties": {"barrier for holes": {"bar": "missed, with an error in a change of 0.63 eV, where 0.5 was allowed and predicting no change gives 1.03", "least_change_taken_as_resolved": "0.65 eV"}}, "failed": {"barrier for electrons": "an error in a change of 1.63 eV, against a bar of 0.50 and 1.60 for predicting no change"}}, "known_limit": "Against 12 measured cases on GaN and SiC, ten of this method's conduction edges were within about 0.8 eV, as often high as low. MgO's was about 3 eV too low, and that of an oxide of Al and Ti 1.5 eV too high. So a change in the barrier for electrons between insulators was no better than predicting none.", "caveats": ["By our own rule, a cell is partly crystallised if its cations' strongest Bragg peak is over half a perfect crystal's. Glassy ones have 0.15 to 0.4 of it, and some lie between.", "The hybrid's gaps of these glasses can miss those of real films by about 2 eV either way. Silica's is 9.9 eV against a measured 8.9 (Afanas'ev and Stesmans, 2000), and MgO's barriers on GaN are 2.3 eV for holes and 0.1 for electrons, against a measured 1.2 and 2.8 (Supardan and colleagues, 2019)."], "percent_of_stacks_with_a_gap": 100.0, "channel_gap_ev": 3.137, "values": {"electron_barrier_ev": 0.088, "hole_barrier_ev": 1.025, "insulator_gap_ev": 4.25, "density_g_cm3": 7.178, "optical_permittivity": 4.881}, "standard_errors_of_sampling": {"electron_barrier_ev": 0.145, "hole_barrier_ev": 0.119, "insulator_gap_ev": 0.105, "density_g_cm3": 0.072, "optical_permittivity": 0.08}, "partly_crystallised_but_counted_with_the_rest": {"stacks": "0 of 10", "cells_of_the_glass": "0 of 6"}, "definitions": "The barrier for holes is the channel's valence edge less the insulator's, and that for electrons is the insulator's conduction edge less the channel's. By our own rule, the glass's valence edge passes over one filled level for every 20 anions, which in oxides usually puts it 0.2 to 0.7 eV under the highest, and with nitrogen can put it further. Its conduction edge passes over up to as many empty levels that are spread over fewer than ten atoms.", "run_times": ["r²SCAN and HSE06 on the channel's crystal in our DFT code (8 atoms): 8 s on 16 vCPUs (Intel Xeon).", "melt, quench and vibrations of the glass with PET-MAD, 6 runs (93 atoms): 2,244 to 2,349 s each on 4 vCPUs (AMD EPYC).", "r²SCAN relaxation of the glass in our DFT code, 6 runs (93 atoms): 164 to 508 s each on 16 vCPUs (AMD EPYC, Intel Xeon).", "levels of the glass in our DFT code, once with HSE06 and twice with dielectric-dependent PBE0, 6 runs (93 atoms): 208 to 1,402 s each on 16 vCPUs (AMD EPYC, Intel Xeon).", "melt and quench of the insulator on the channel with PET-MAD, 10 runs (266 atoms): 954 to 1,816 s each on 16 vCPUs (AMD EPYC).", "r²SCAN relaxation of the stack in our DFT code, 10 runs (362 atoms): 222 to 765 s each on 16 vCPUs (Intel Xeon)."]}